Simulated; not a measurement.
{"formula": "TiH2Se2", "space_group": "C2/m", "property": "plasma frequency and Fermi velocity", "method": {"name": "r²SCAN+rVV10", "program": "The DFT code and BoltzTraP2 26.3.1", "known_error": "In our tests on 28 metals, its plasma frequencies missed the measured ones by 13% in the median and were mostly too high, most of all in the magnets Fe and FeSn, at 1.7 and 2.6 times the measured."}, "notes": ["BoltzTraP2 interpolated the bands from 4730 irreducible k-points. The sums over the Fermi surface are at 300 K, without spin–orbit coupling. The plasma frequency is Drude's, unscreened. All electrons are taken to have one mean free path λ, which isn't calculated. Correlations that make electrons heavier are left out."], "caution": "Some of these results are doubtful; see the notes after them.", "structure": {"cell": {"a": 6.127, "b": 3.538, "c": 8.828, "beta": 90.8}, "sites": [["Ti", "2a", 0, 0, 0], ["H", "4i", 0.0453, 0, 0.5286], ["Se", "4i", 0.33, 0, 0.8273]], "relaxed_in": "r²SCAN+rVV10", "starting_structure": "a calculated one from the Alexandria database"}, "values": {"plasma_frequency_eV": 1.42, "rms_fermi_velocity_1e5_m_per_s": 3.12, "resistivity_times_mean_free_path_1e-16_ohm_m2": 97.6, "lowest_plasma_frequency_eV": 0.08, "highest_plasma_frequency_eV": 1.75, "resistivity_times_mean_free_path_along_best_axis_1e-16_ohm_m2": 64.1, "resistivity_times_mean_free_path_along_worst_axis_1e-16_ohm_m2": null}, "ground_state": {"method": "r²SCAN+rVV10", "program": "dft", "energy_above_hull_meV_per_atom": 23, "magnetic_order": "none"}, "notes_on_the_results": {"notes": ["The plasma frequency is 1.75 eV along b, 1.72 along a and 0.08 along c, with a root mean square of 1.42. On their own k-mesh, these sums have 0.15 states per eV and atom at the Fermi level.", "The resistivity times λ is 64.1 × 10⁻¹⁶ Ω m² along b, 66.6 along a and 8500 along c, with a harmonic mean of 97.6. A product of over 999 isn't given as a value, since it is only rough, and the k-mesh's noise can make it far too low.", "A plasma frequency under 0.2 eV may be mostly the k-mesh's noise.", "In this method it has few carriers, whose number rests on a slight overlap of the bands, so these figures are only rough."]}, "run_times": {"this_property": ["r²SCAN+rVV10 single point with band energies, 8 runs (5 atoms, 484 k-points): from 5 s (bands at 320 k-points) to 17 s (bands at 2,365 k-points) on 16 vCPUs, summing to 76 s.", "BoltzTraP2, band interpolation and Boltzmann transport, 3 runs (5 atoms, 4 bands): from 3 s (213 irreducible k-points) to 12 s (1,587 irreducible k-points) on 4 vCPUs (AMD EPYC), summing to 20 s.", "BoltzTraP2, band interpolation and Boltzmann transport (5 atoms, 4 bands, 4,730 irreducible k-points): 44 s on 32 vCPUs (Intel Xeon).", "Together these used 45 vCPU-minutes."]}}